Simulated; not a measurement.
{"series": "Core levels after adsorption of compounds of Ga on Ir(111), with a quarter layer of O in fcc hollows (2×2)", "what_changes": "the ligands", "about": "These values are gathered from the members' own records, and the series may have further members that aren't given here. A pair of members is compared in the methods that have both. The methods disagree on it if two put it in opposite orders, each by more than any stated margin, and it's otherwise too close to tell if one is within that margin. Signs are counted likewise. A percentage is null where the mean size is within the margin. Agreement between methods doesn't show that they're right.", "quantities": [{"quantity": "Ga 2p3/2 binding energy from the Fermi level, in eV", "methods_and_checks": ["Plane-wave PAW DFT in VASP 6.6.1, as the difference of total energies with and without a core hole, corrected on a surface for the hole's periodic images. Each functional takes the same structure, which r²SCAN+rVV10 in our DFT code relaxed, mostly from a learned potential's proposal. Each element's binding energies are tied to one measured line, so the functionals' agreement on their size shows little, and it's their changes between members that test them. The runs have a frozen core, and on our test molecules r²SCAN's 2p shifts of Al, Si, P and S were on average 6 to 7% larger than all-electron PySCF's, by up to 0.6 eV, and some metals' were off by as large a share or more. A small shift whose initial- and final-state parts nearly cancel can be off by a larger one. A member with unlike atoms of an element gives the sort that its note names. Unless the quantity names an element, that atom can be of another element from one member to the next, as the one that binds comes first. Outside metals each face has its own zero, its vacuum level, so a change of binding energy between faces includes that of their potentials, and spectra wouldn't show it as it stands. Members can differ in their site and coverage, and their own records have the known errors."], "members": [{"member": "GaCl3", "note": "2p3/2 of Ga in GaCl3, bonded to 3 Cl, and to O of the surface; its sort is unchecked against measurements", "r²SCAN": 1117.65, "RPBE": 1117.54, "PBEsol": 1117.45}, {"member": "GaEt3", "note": "2p3/2 of Ga in GaEt3, bonded to 3 C, and to O of the surface; its sort is unchecked against measurements", "r²SCAN": 1115.53, "RPBE": 1115.54, "PBEsol": 1115.48}], "agreement": {"margin": 0.1, "all methods": {"on_each_member's_sign": {"agree": 2, "disagree": 0}, "on_each_pair's_order": {"agree": 1, "disagree": 0}}, "RPBE against r²SCAN": {"on_each_member's_sign": {"agree": 2, "disagree": 0}, "on_each_pair's_order": {"agree": 1, "disagree": 0}, "mean_difference": -0.05, "mean_absolute_difference_as_percent_of_the_mean_size": 0.0, "mean_absolute_difference_in_changes_between_members_as_percent_of_their_mean_size": 5.7}, "PBEsol against r²SCAN": {"on_each_member's_sign": {"agree": 2, "disagree": 0}, "on_each_pair's_order": {"agree": 1, "disagree": 0}, "mean_difference": -0.125, "mean_absolute_difference_as_percent_of_the_mean_size": 0.0, "mean_absolute_difference_in_changes_between_members_as_percent_of_their_mean_size": 7.1}}}, {"quantity": "shift from the substrate's own line, of a surface atom that the species has changed, in eV", "methods_and_checks": ["Plane-wave PAW DFT in VASP 6.6.1, as the difference of total energies with and without a core hole, corrected on a surface for the hole's periodic images. Each functional takes the same structure, which r²SCAN+rVV10 in our DFT code relaxed, mostly from a learned potential's proposal. Each element's binding energies are tied to one measured line, so the functionals' agreement on their size shows little, and it's their changes between members that test them. The runs have a frozen core, and on our test molecules r²SCAN's 2p shifts of Al, Si, P and S were on average 6 to 7% larger than all-electron PySCF's, by up to 0.6 eV, and some metals' were off by as large a share or more. A small shift whose initial- and final-state parts nearly cancel can be off by a larger one. A member with unlike atoms of an element gives the sort that its note names. Unless the quantity names an element, that atom can be of another element from one member to the next, as the one that binds comes first. Outside metals each face has its own zero, its vacuum level, so a change of binding energy between faces includes that of their potentials, and spectra wouldn't show it as it stands. Members can differ in their site and coverage, and their own records have the known errors."], "members": [{"member": "GaCl3", "note": "4f7/2 of surface Ir bonded to 9 Ir, and to Cl of the species; its sort is unchecked against measurements", "r²SCAN": -0.37, "RPBE": -0.37, "PBEsol": -0.35}, {"member": "GaEt3", "note": "4f7/2 of surface Ir bonded to H and 9 Ir; its sort is unchecked against measurements", "r²SCAN": -0.6, "RPBE": -0.59, "PBEsol": -0.57}], "agreement": {"margin": 0.1, "all methods": {"on_each_member's_sign": {"agree": 2, "disagree": 0}, "on_each_pair's_order": {"agree": 1, "disagree": 0}}, "RPBE against r²SCAN": {"on_each_member's_sign": {"agree": 2, "disagree": 0}, "on_each_pair's_order": {"agree": 1, "disagree": 0}, "mean_difference": 0.005, "mean_absolute_difference_as_percent_of_the_mean_size": 1.0, "mean_absolute_difference_in_changes_between_members_as_percent_of_their_mean_size": 4.3}, "PBEsol against r²SCAN": {"on_each_member's_sign": {"agree": 2, "disagree": 0}, "on_each_pair's_order": {"agree": 1, "disagree": 0}, "mean_difference": 0.025, "mean_absolute_difference_as_percent_of_the_mean_size": 5.2, "mean_absolute_difference_in_changes_between_members_as_percent_of_their_mean_size": 4.3}}}]}